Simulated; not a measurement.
{"series": "The residual resistivity of NiSi (MnP type) with C between the sites (begun at the place that a learned potential chose)", "what_changes": "their number", "about": "These values are gathered from the members' own records, and the series may have further members that aren't given here. A pair of members is compared in the methods that have both. The methods disagree on it if two put it in opposite orders, each by more than any stated margin, and it's otherwise too close to tell if one is within that margin. Signs are counted likewise. A percentage is null where the mean size is within the margin. Agreement between methods doesn't show that they're right.", "quantities": [{"quantity": "the residual resistivity, in µΩ·cm", "methods_and_checks": ["The Kubo–Greenwood formula on plane-wave DFT in VASP, with our own extrapolation from an added scattering rate η to none, in three random supercells of about 200 sites, with their atoms at rest after relaxations by a learned potential and then PBEsol. That potential alone chose the place between the sites. The cells' scatter leaves a value unsure by several per cent or more, in all the methods alike, so close members' order is unsure. We didn't calculate whether a crystal would hold so much disorder. We compared about 680 of our results with about 3 defects for each 100 sites, in PBEsol, with the dilute limit by another method and program, which they needn't match exactly. In hosts with ample carriers, about 530 defects with no spin gave a median of 0.99 times that limit, with four fifths between 0.78 and 1.22 times, and all between 0.3 and 2.5. Another 70 weak scatterers, whose limit is under 5 µΩ·cm, gave 0.8 to 2.3 times, and 34 that were run with spin 0.2 to 1.9. In semimetals and other hosts with few carriers, 46 gave 0.1 to 3.3 times. That leaves out the cases that we call unresolved and ten whose guests lay in another place, and no larger amount was compared. The functionals share these errors, so their spread is no bound on them. This method narrowly passed its lab check on crystals. r²SCAN (or PBEsol, for three with moments) was off by a factor of 1.32 on average, where our limit for passing is 1.35, against the measured residual resistivities of 21 crystals with 2 to 26% of vacancies or solutes. It gave 0.6 to 1.3 times the measured value, but 3.5 times for one nitride whose perfect crystal is unstable. It put in the right order all ten pairs that differ only in amount, and whose measured values differ by over 20%. None had interstitials or exchanged atoms, and none was of NiAl, TiN, Ru, Mo, Rh or Ir."], "members": [{"member": "3.1 for each 100 of all its sites", "note": "In the relaxation up to 3 of a cell's atoms on sites moved by over 0.6 Å, so many of its defects may have changed their form, and the name says only how they began.", "r²SCAN": 82.5, "PBEsol": 80.2, "LDA": 79.6}, {"member": "6.2 for each 100 of all its sites", "note": "In the relaxation up to 8 of a cell's atoms on sites moved by over 0.6 Å, so many of its defects may have changed their form, and the name says only how they began. A cell changed its shape by 3%, which a film's surroundings might not allow.", "r²SCAN": 141.0, "PBEsol": 136.0, "LDA": 135.0}, {"member": "12.0 for each 100 of all its sites", "note": "In the relaxation up to 16% of a cell's atoms on sites moved by over 0.6 Å, so the lattice has partly rebuilt itself, and the name says only how it began. A cell changed its shape by 3%, which a film's surroundings might not allow.", "r²SCAN": 209.0, "PBEsol": 199.0, "LDA": 197.0}], "agreement": {"margin": 2.0, "all methods": {"on_each_member's_sign": {"agree": 3, "disagree": 0}, "on_each_pair's_order": {"agree": 3, "disagree": 0}}, "PBEsol against r²SCAN": {"on_each_member's_sign": {"agree": 3, "disagree": 0}, "on_each_pair's_order": {"agree": 3, "disagree": 0}, "mean_difference": -5.77, "mean_absolute_difference_as_percent_of_the_mean_size": 4.0, "mean_absolute_difference_in_changes_between_members_as_percent_of_their_mean_size": 6.1}, "LDA against r²SCAN": {"on_each_member's_sign": {"agree": 3, "disagree": 0}, "on_each_pair's_order": {"agree": 3, "disagree": 0}, "mean_difference": -6.97, "mean_absolute_difference_as_percent_of_the_mean_size": 4.8, "mean_absolute_difference_in_changes_between_members_as_percent_of_their_mean_size": 7.2}}}]}